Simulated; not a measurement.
{"material": "amorphous SiO₂/largely crystalline HfO₂ with an oxide layer of Th", "family": "dipole layers between amorphous silica and largely crystalline hafnia", "design": {"dopant": "Th", "codopant": null, "share": 50}, "added_cations_1e14_per_cm2": {"Th": 7.26}, "method": "Learned potentials made this structure. NEP89 quenched the two films, and PET-MAD relaxed them, and then, with every mass set to 25 u, melted the middle of the stack at 5000 K, held it at 3200 K for 4.5 ps, cooled it to 1400 K in 9 ps and then to 100 K, and relaxed it. r²SCAN at 500 eV (PAW, Γ point, dipole correction) then relaxed it for up to 12 steps, towards 0.12 eV/Å. Atoms tagged 0 stayed where the potentials put them, and those tagged 2 moved as one body. The undoped stacks' and crystalline oxides' values were calculated beforehand in the DFT code, with the same PAW files. A threshold shift is the vacuum step of a blank, which is the same stack with a layer of HfO₂, less this stack's.", "check_against_measurements": "This method missed its check: for six elements, differences between mean shifts were 0.32 V off, where 0.25 was allowed and predicting no change gives 0.44. That supports a large change's direction, and not its size. The other quantities are unchecked. No measured shift was compared for Th.", "limits": "There is no silicon channel, gate metal or fixed charge, and the layer was put at the interface by hand. The potentials have no explicit long-range electrostatics. PET-MAD's energies favour large dipoles more than r²SCAN's do, so it probably exaggerates differences between layers. The slab's free faces can set its gap. The melt's height is fixed by an assumed volume for each oxide, which the added thickness mostly repeats.", "note": "This is one small glass. Its step scatters from glass to glass by 0.6 to 1.2 V, depending on the layer, so only the mean of many is a prediction. A state's shares are as the DFT code divides it among the atoms, and another division would give other shares.", "zero_of_the_shifts": "The blank only adds HfO₂ to HfO₂, which should shift nothing, yet its vacuum step lies 0.26 ± 0.05 V from that of the stack with no layer, for an unknown cause. So the zero of these shifts is unsure by about that much, and those from the blank were mostly more negative than the measured ones.", "threshold_shift_of_all_cells_V": {"mean": -0.469, "standard_error": 0.066, "cells": 127, "mean_from_the_stack_with_no_layer": -0.197}, "r2SCAN": {"vacuum_step_hafnia_less_silica_eV": -0.31, "slab_gap_eV": 4.223, "highest_filled_state_shares": {"Si": 0.0, "O": 0.96, "Hf": 0.04, "Th": 0.0}, "lowest_empty_state_shares": {"Si": 0.12, "O": 0.54, "Hf": 0.09, "Th": 0.25}, "threshold_shift_V": -1.522, "largest_force_left_eV_per_angstrom": 1.223, "dopants": {"Th": {"effective_coordination_number": 6.07, "oxygen_bond_angstrom": 2.366, "share_of_its_oxygens_on_Si": 0.39, "share_of_its_oxygens_on_Hf": 0.52}}, "Si_O_Si_bridges": 41, "oxygens_on_one_Si": 13, "O_O_bonds": 0}, "structure_from_the_learned_potentials": {"cell_angstrom": [10.5, 10.5, 30.0], "elements": "Si O O O O Si O Si O O O O O O O O Si O O O O Si Si O Si Si Si Si O O O O O O O O O Si O O O Si Si O O O Si O Si Si Si Si O O Si O O O O O O O Si Si O O Si Si O Si O O Hf O O O Hf O O Hf O Hf Hf Hf O O O Hf Hf Hf O O O O O O O O O O O Hf O Hf Hf O O O Hf Hf O Hf O Hf O O O O O Hf Hf O O O O O Hf O O O O Hf Hf O Hf O O O O O O O Hf Hf Th O Th O Th O Th O Th O O O Th O Th O O O O O O Th O O", "tags": "111110011001101000000000011101110111111111001001100110110110101100000001212111111121211212121212122122221121111111212222212221112212211122221222111111111111111111111111", "positions_angstrom": [[2.785, 0.391, 11.222], [8.866, 7.133, 13.435], [7.324, 2.404, 17.204], [2.141, 7.226, 12.081], [4.191, 0.092, 10.537], [8.188, 0.898, 6.952], [1.486, 5.811, 5.303], [3.148, 8.298, 12.828], [0.211, 5.43, 12.338], [5.612, 6.841, 7.299], [10.018, 4.666, 8.562], [7.893, 3.173, 10.167], [8.552, 6.657, 16.768], [2.063, 1.444, 7.923], [8.636, 8.898, 10.608], [3.98, 1.221, 5.974], [5.26, 0.381, 6.545], [0.76, 6.857, 7.618], [5.217, 0.581, 8.145], [10.128, 4.132, 6.056], [8.543, 2.496, 7.278], [6.962, 6.324, 8.098], [1.515, 7.2, 6.212], [6.756, 0.891, 6.14], [4.861, 9.972, 9.253], [1.579, 5.802, 11.585], [8.968, 1.986, 10.646], [3.986, 2.84, 15.631], [9.312, 0.175, 5.977], [2.889, 2.026, 11.41], [0.391, 6.046, 14.874], [2.998, 8.314, 14.447], [3.102, 7.544, 6.426], [7.323, 9.256, 12.953], [4.62, 3.388, 12.957], [4.616, 8.071, 12.25], [6.239, 9.339, 9.834], [9.949, 1.307, 13.353], [1.625, 0.031, 10.168], [10.154, 1.543, 9.527], [6.524, 5.423, 9.383], [3.93, 3.247, 11.515], [1.259, 4.335, 6.016], [4.125, 8.691, 8.56], [1.505, 5.67, 9.967], [7.865, 5.227, 7.232], [2.407, 1.551, 6.292], [9.702, 10.279, 12.732], [9.796, 5.81, 13.706], [0.943, 5.465, 8.439], [9.067, 4.085, 7.311], [7.733, 9.149, 9.26], [6.739, 4.94, 11.871], [0.387, 9.993, 7.842], [8.368, 9.898, 11.89], [0.969, 1.362, 13.816], [1.448, 0.438, 5.596], [7.953, 0.767, 11.069], [5.081, 3.465, 10.406], [7.754, 7.709, 8.53], [9.674, 2.34, 12.084], [8.077, 10.421, 8.297], [6.624, 4.194, 10.464], [3.705, 4.571, 13.636], [0.643, 8.482, 5.659], [5.111, 9.277, 6.22], [0.287, 9.986, 6.218], [4.492, 8.036, 7.104], [2.027, 2.975, 5.559], [0.948, 0.635, 8.843], [1.867, 4.512, 7.519], [2.846, 4.646, 12.041], [8.529, 9.76, 23.159], [8.766, 2.747, 21.014], [4.648, 9.753, 24.645], [6.0, 3.025, 20.215], [10.442, 1.069, 20.563], [6.124, 5.832, 17.415], [4.101, 0.46, 18.822], [4.595, 4.422, 20.588], [6.374, 8.266, 18.856], [5.049, 7.984, 20.559], [0.694, 0.998, 24.256], [2.43, 9.709, 19.18], [7.414, 1.011, 22.876], [8.722, 6.367, 20.94], [0.711, 1.14, 16.674], [5.946, 1.006, 24.269], [10.239, 8.048, 20.582], [3.286, 6.244, 23.165], [3.59, 9.764, 20.992], [1.839, 9.746, 24.683], [3.706, 7.908, 19.077], [4.648, 6.247, 24.647], [5.972, 6.1, 20.265], [1.841, 6.243, 24.684], [3.946, 1.25, 15.174], [7.094, 6.259, 24.697], [1.843, 2.744, 24.683], [2.919, 3.828, 14.834], [4.698, 4.503, 22.682], [0.696, 7.996, 24.26], [4.694, 1.001, 22.684], [0.695, 4.496, 24.259], [2.325, 6.326, 19.376], [3.562, 6.285, 21.074], [4.651, 2.755, 24.638], [3.189, 4.517, 19.17], [7.692, 9.75, 19.362], [9.24, 1.4, 16.677], [1.476, 1.012, 19.16], [4.948, 0.955, 20.584], [8.323, 4.592, 19.004], [9.995, 4.746, 20.47], [9.941, 1.01, 22.672], [3.658, 2.626, 21.084], [9.946, 8.004, 22.676], [4.698, 7.995, 22.687], [9.898, 9.759, 24.63], [5.945, 4.506, 24.271], [8.532, 6.259, 23.165], [5.62, 9.16, 16.064], [7.416, 8.007, 22.879], [7.094, 2.757, 24.691], [7.091, 9.757, 24.688], [9.14, 1.052, 18.963], [7.708, 2.668, 19.276], [8.874, 9.793, 21.004], [2.168, 0.996, 22.868], [9.9, 6.254, 24.638], [6.168, 9.716, 20.868], [8.53, 2.76, 23.16], [3.284, 9.747, 23.166], [0.89, 9.731, 20.74], [7.458, 6.5, 18.884], [0.836, 6.292, 20.862], [9.943, 4.508, 22.676], [2.172, 7.994, 22.875], [7.416, 4.512, 22.881], [2.168, 4.495, 22.87], [2.764, 9.49, 17.06], [9.902, 2.756, 24.632], [5.947, 8.003, 24.274], [3.284, 2.747, 23.161], [0.356, 7.016, 16.834], [5.477, 3.443, 15.559], [7.553, 4.502, 16.074], [10.281, 8.965, 15.723], [5.437, 0.642, 17.018], [9.722, 3.297, 16.99], [1.915, 10.366, 15.214], [1.106, 8.028, 18.906], [6.49, 6.98, 12.669], [6.518, 0.914, 19.13], [8.945, 1.353, 14.663], [4.347, 5.952, 14.006], [1.481, 3.043, 18.075], [7.839, 10.224, 17.065], [8.063, 8.679, 15.312], [3.528, 2.662, 17.168], [0.553, 5.244, 18.624], [2.633, 9.886, 12.494], [8.73, 4.682, 14.208], [2.592, 6.401, 17.162], [0.612, 3.045, 20.236], [4.471, 7.233, 16.259], [6.533, 6.979, 14.865], [8.942, 8.073, 18.984]]}, "structure_after_r2SCAN": {"cell_angstrom": [10.5, 10.5, 30.0], "elements": "Si O O O O Si O Si O O O O O O O O Si O O O O Si Si O Si Si Si Si O O O O O O O O O Si O O O Si Si O O O Si O Si Si Si Si O O Si O O O O O O O Si Si O O Si Si O Si O O Hf O O O Hf O O Hf O Hf Hf Hf O O O Hf Hf Hf O O O O O O O O O O O Hf O Hf Hf O O O Hf Hf O Hf O Hf O O O O O Hf Hf O O O O O Hf O O O O Hf Hf O Hf O O O O O O O Hf Hf Th O Th O Th O Th O Th O O O Th O Th O O O O O O Th O O", "tags": "111110011001101000000000011101110111111111001001100110110110101100000001212111111121211212121212122122221121111111212222212221112212211122221222111111111111111111111111", "positions_angstrom": [[2.718, 0.473, 11.276], [9.356, 7.312, 13.348], [8.206, 2.835, 16.767], [2.554, 7.204, 12.0], [4.082, 0.086, 10.463], [8.188, 0.898, 6.952], [1.486, 5.811, 5.303], [3.605, 8.277, 12.678], [0.565, 5.498, 12.276], [5.612, 6.841, 7.299], [10.018, 4.666, 8.562], [8.025, 3.223, 9.995], [9.188, 7.054, 16.495], [2.063, 1.444, 7.923], [8.695, 8.952, 10.548], [3.98, 1.221, 5.974], [5.26, 0.381, 6.545], [0.76, 6.857, 7.618], [5.217, 0.581, 8.145], [10.128, 4.132, 6.056], [8.543, 2.496, 7.278], [6.962, 6.324, 8.098], [1.515, 7.2, 6.212], [6.756, 0.891, 6.14], [4.861, 9.972, 9.253], [1.902, 5.839, 11.477], [9.081, 2.065, 10.497], [4.576, 2.911, 15.259], [9.312, 0.175, 5.977], [2.987, 2.126, 11.085], [0.945, 6.274, 14.758], [3.667, 8.348, 14.307], [3.102, 7.544, 6.426], [7.568, 9.352, 12.912], [4.848, 3.277, 12.694], [5.013, 8.148, 11.948], [6.263, 9.39, 9.826], [10.494, 1.381, 12.968], [1.532, 0.078, 10.238], [10.165, 1.59, 9.337], [6.586, 5.503, 9.42], [4.106, 3.219, 11.269], [1.259, 4.335, 6.016], [4.125, 8.691, 8.56], [1.645, 5.705, 9.885], [7.865, 5.227, 7.232], [2.407, 1.551, 6.292], [9.908, 10.364, 12.576], [10.294, 6.002, 13.66], [0.943, 5.465, 8.439], [9.067, 4.085, 7.311], [7.736, 9.156, 9.238], [7.042, 4.908, 11.816], [0.387, 9.993, 7.842], [8.526, 10.011, 11.801], [1.606, 1.203, 12.928], [1.448, 0.438, 5.596], [8.081, 0.877, 11.026], [5.281, 3.476, 10.207], [7.754, 7.709, 8.53], [9.972, 2.435, 11.814], [8.077, 10.421, 8.297], [6.782, 4.212, 10.411], [4.144, 4.615, 13.317], [0.643, 8.482, 5.659], [5.111, 9.277, 6.22], [0.287, 9.986, 6.218], [4.492, 8.036, 7.104], [2.027, 2.975, 5.559], [0.948, 0.635, 8.843], [1.867, 4.512, 7.519], [3.145, 4.666, 11.835], [9.564, 10.163, 22.854], [9.77, 3.108, 20.661], [5.683, 10.156, 24.34], [7.047, 3.59, 19.597], [11.406, 1.433, 20.27], [6.802, 6.146, 17.395], [5.096, 0.768, 18.491], [5.655, 4.842, 20.254], [7.286, 8.675, 18.536], [6.024, 8.409, 20.27], [1.729, 1.402, 23.95], [3.369, 10.079, 18.91], [8.449, 1.414, 22.57], [9.742, 6.789, 20.682], [1.632, 1.602, 16.087], [6.981, 1.409, 23.964], [11.2, 8.422, 20.306], [4.321, 6.647, 22.859], [4.591, 10.165, 20.674], [2.874, 10.149, 24.378], [4.647, 8.266, 18.753], [5.683, 6.651, 24.341], [6.988, 6.585, 20.111], [2.876, 6.647, 24.378], [4.45, 1.369, 14.798], [8.129, 6.663, 24.392], [2.878, 3.148, 24.377], [3.48, 4.012, 14.662], [5.733, 4.907, 22.376], [1.731, 8.4, 23.955], [5.729, 1.404, 22.378], [1.73, 4.9, 23.954], [3.238, 6.678, 19.15], [4.553, 6.707, 20.765], [5.686, 3.159, 24.333], [4.164, 4.901, 18.896], [8.655, 10.139, 19.079], [10.162, 1.639, 16.466], [2.364, 1.349, 18.754], [5.952, 1.352, 20.237], [9.275, 5.083, 18.819], [10.946, 5.097, 20.203], [10.976, 1.414, 22.367], [4.768, 3.022, 20.764], [10.981, 8.408, 22.371], [5.734, 8.399, 22.382], [10.934, 10.163, 24.325], [6.98, 4.909, 23.966], [9.566, 6.663, 22.859], [6.493, 9.64, 15.831], [8.451, 8.411, 22.574], [8.129, 3.161, 24.386], [8.126, 10.161, 24.383], [10.065, 1.2, 18.701], [8.849, 3.093, 18.815], [9.866, 10.138, 20.727], [3.202, 1.4, 22.562], [10.935, 6.658, 24.332], [7.165, 10.133, 20.573], [9.564, 3.164, 22.855], [4.319, 10.15, 22.861], [1.895, 10.134, 20.47], [8.377, 6.894, 18.634], [1.809, 6.657, 20.628], [10.978, 4.911, 22.37], [3.207, 8.398, 22.569], [8.451, 4.916, 22.575], [3.203, 4.899, 22.564], [3.54, 9.704, 16.778], [10.937, 3.159, 24.327], [6.982, 8.407, 23.968], [4.319, 3.151, 22.856], [1.091, 7.35, 16.687], [6.107, 3.429, 15.089], [7.698, 5.003, 15.722], [11.038, 9.252, 15.509], [6.453, 1.191, 16.712], [10.628, 3.276, 17.615], [2.556, 10.503, 14.862], [2.045, 8.395, 18.678], [6.819, 7.041, 12.511], [7.518, 1.356, 18.816], [9.875, 1.663, 14.437], [4.94, 5.925, 13.445], [2.459, 3.438, 17.886], [8.763, 10.596, 16.759], [8.727, 8.882, 15.064], [4.438, 2.834, 16.864], [1.466, 5.604, 18.406], [2.901, 9.778, 12.428], [9.263, 4.86, 14.168], [3.335, 6.72, 16.941], [1.686, 3.399, 20.083], [5.111, 7.92, 16.364], [6.953, 7.099, 14.75], [9.9, 8.427, 18.675]]}, "run_times": ["melt and quench of 2 cells with the learned potential PET-MAD, 64 runs (168 atoms): 2,776 to 5,001 s each on 4 vCPUs (AMD EPYC, Intel Xeon).", "r²SCAN relaxation, 127 runs (168 atoms): 162 to 802 s each on 16 vCPUs (AMD EPYC, Intel Xeon).", "HSE06 single point, 4 runs (168 atoms): 509 to 933 s each on 16 vCPUs (AMD EPYC, Intel Xeon)."]}